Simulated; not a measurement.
{"formula": "Pb6O4(BO3)(NO3)", "space_group": "Pmmn", "property": "surface energy and band edges", "of": {"face": "(0 1 0)", "termination": "Pb, with Pb at 0.63 Å and 2 O at 1.50 Å beneath it as cut"}, "method": {"name": "r²SCAN+rVV10 on a slab, with HSE06 for the band edges that are marked so", "program": "dft", "known_error": "In our tests on ten faces, ionisation energies were on average 0.4 eV off in HSE06 and 0.8 in r²SCAN, and up to 1.1 and 1.7 too low (MgO), and seven faces' affinities 0.3 and 0.4 eV off on average, and up to 0.9 and 1.2; the surface energy is untested."}, "notes": ["Layers, chains or molecules can stay where the learned potential left them, with forces under the limit, so the outer atoms' moves are unsure.", "The cut isn't flat, but goes round some atoms.", "The cut breaks 3.1 Pb–O (2.27 Å) bonds per nm², for the two new faces together.", "The slab is bare and stoichiometric. A learned potential (PET-OMat) chose its cut and starting positions, from which r²SCAN+rVV10 relaxed it, with its middle held. A reconstruction may have been missed.", "The remaining notes are on the crystal's structure and ground state.", "The gap in r²SCAN+rVV10 is typically 20 to 30% too narrow, by our tests."], "values": {"surface_energy_J_per_m2": 0.62, "ionisation_energy_eV": 4.94, "electron_affinity_eV": 2.55, "ionisation_energy_hse06_eV": 5.23, "electron_affinity_hse06_eV": 2.05, "gap_at_face_eV": 2.39, "tensile_surface_stress_averaged_over_directions_N_per_m": -0.2, "outer_atoms_move_out_from_slab_middle_A": {"Pb": -0.28}}, "structure": {"origin_choice": 2, "cell": {"a": 5.714, "b": 9.388, "c": 11.271}, "sites": [["Pb", "2a", 0.25, 0.25, 0.1324], ["Pb", "2b", 0.25, 0.75, 0.6445], ["Pb", "4e", 0.25, 0.0096, 0.38], ["Pb", "4e", 0.25, 0.0573, 0.8223], ["B", "2a", 0.25, 0.25, 0.5731], ["N", "2b", 0.25, 0.75, 0.0923], ["O", "2a", 0.25, 0.25, 0.4486], ["O", "2b", 0.25, 0.75, 0.205], ["O", "4e", 0.25, 0.1199, 0.6281], ["O", "4e", 0.25, 0.634, 0.0378], ["O", "8g", 0.0024, 0.1023, 0.2449]], "relaxed_in": "r²SCAN+rVV10", "starting_structure": "a measured one from the Crystallography Open Database", "slab": {"atoms": 108, "thickness_A": 28.2, "surface_cell": {"a": 5.71, "b": 11.27, "gamma": 90.0}}}, "ground_state": {"method": "r²SCAN+rVV10", "program": "dft", "energy_above_hull_meV_per_atom": 0, "magnetic_order": "none"}, "notes_on_the_results": {"notes": ["The values leave out spin–orbit coupling, which takes the crystal's gap from 2.39 to 2.43 eV, and can move both band edges."]}, "run_times": {"this_property": ["The learned potential PET-OMat, first guess at the structure, which DFT may not use (36 atoms): 13 s on 4 vCPUs (AMD EPYC).", "The learned potential PET-OMat, screening and relaxations of candidate slabs, 3 runs (at most 128 atoms): from 2.9 min (1 face) to 21 min (12 faces) on 16 vCPUs (AMD EPYC), summing to 32 min.", "r²SCAN+rVV10 relaxation in a fixed cell, 8 runs (6 k-points, cell with vacuum): from 18 s (36 atoms, 6 steps) to 5.8 min (108 atoms, 13 steps) on 16 vCPUs, summing to 15 min.", "r²SCAN+rVV10 single point, 13 runs: from 13 s (36 atoms, 24 k-points) to 94 s (108 atoms, 8 k-points, cell with vacuum) on 16 vCPUs, summing to 8.2 min.", "r²SCAN+rVV10 single point (36 atoms, 6 k-points, cell with vacuum): 23 s on 4 vCPUs (AMD EPYC).", "r²SCAN+rVV10 single point with band energies, 4 runs (cell with vacuum): from 68 s (72 atoms, 12 k-points, bands at 18 k-points) to 6.3 min (108 atoms, 8 k-points, bands at 22 k-points) on 16 vCPUs, summing to 11 min.", "r²SCAN+rVV10 single point with band energies, 2 runs (36 atoms, bands at 1 k-point): 17 s (16 k-points) and 21 s (18 k-points) on 4 vCPUs.", "HSE06 single point with band energies (36 atoms, 16 k-points, bands at 1 k-point): 19 s on 32 vCPUs (AMD EPYC).", "HSE06 single point, 3 runs (cell with vacuum): from 69 s (36 atoms, 6 k-points) to 4.0 min (72 atoms, 3 k-points) on 16 vCPUs, summing to 7.1 min.", "Together these used 20 vCPU-hours.", "These runs were for 4 cuts of its faces together."]}}